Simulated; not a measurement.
{"step": "SiCl3F* → SiCl2F* + Cl*", "face": "δ-Ni₂Si(100)", "about": "Part of a network of reactions for the thermal atomic layer deposition of Ni2Si on itself. The slab was cut from the crystal at rev-vdW-DF2's lattice (a = 5.016, b = 3.715, c = 7.040 Å), and is 6.9 Å thick, with its lowest 44% of atoms held and Ni outermost. In rev-vdW-DF2 it had the lowest surface energy, by only 1 to 3%, of 57 endings of 9 low-index faces that aren't polar, each in its smallest cell, at chemical potentials midway between those of the film's equilibria with its two neighbouring solids. In rev-vdW-DF2's tests of this slab with Cl, CO and an adatom, a finer k-mesh than the energies' moved an energy of adsorption by up to 0.007 eV (0.5%), a wider cell (where the site was the same) by 0.009 eV (0.7%), and more held layers by 0.07 eV (5.0%), where the percentages are of those energies' mean size. The film is taken to be this form of the crystal, though it may grow in another, or be amorphous.", "method": "Plane-wave PAW DFT in our DFT code. rev-vdW-DF2 made the structures and vibrations, from starts that learned potentials proposed, and r²SCAN+rVV10, optB88-vdW and RPBE are single points on those structures. optB88-vdW is close kin to rev-vdW-DF2, so their agreement shows little, and RPBE has no dispersion, so it binds large fragments too weakly. A star marks what is adsorbed. Each fragment is alone in its cell on a clean face, where a film that grows is crowded and rough. Energies are electronic, with no zero-point energy unless they say so. The slab is Ni48Si24, with its lowest 32 atoms held, in a cell of 1.05 nm² by 25 Å, with a dipole correction. Its k-mesh is 2×2 shifted for structures and 3×3 for energies, which are extrapolated from a Gaussian smearing of 0.2 eV. Each energy had a search for lower electronic states. rev-vdW-DF2's also tested for a magnet, and the other methods have spin only where it found one. Wavenumbers are with the slab held still, so by the reduced mass the stretch of a bond to one of its atoms is too low, by up to about half where that atom is much the lighter. Reactants and products are each at their lowest found, and apart, from runs that aren't among those timed here. For a metal complex that any cycle doses, a whole silane, H2, O2, O3 and N2O, that is only among the forms in which it lands from the gas. Free molecules and solids were relaxed in rev-vdW-DF2 too, in cells and meshes of their own, and each method has one cutoff for them and the slab. Atoms count as bonded within 1.22 times the sum of their covalent radii plus 0.1 Å, and hollows of different stacking aren't told apart.", "search": "The learned potential PET-MAD began 18 scans and 40 guesses with the bonds half made, and refined the lowest, which it also tried at 24 other places. Another learned potential climbed from 32 copies of the lowest tops. DFT tried 2 of the lowest paths, and a lower one may exist. Moves between sites and conformers are taken to be faster than the step. One calculator jumped between all these structures, which is the likely cause of any warning on its trajectory's energy.", "known_errors": ["Against 15 barriers of small molecules on Ru, Rh, Ir and NiAl, derived from measurements (three are those of functionals that match molecular beams, one of them RPBE), the mean absolute error was 0.41 eV (46% of the mean size) in rev-vdW-DF2, 0.50 (55%) in r²SCAN+rVV10, 0.35 (39%) in optB88-vdW and 0.16 (18%) in RPBE. On average rev-vdW-DF2 put the 7 from the gas 0.56 eV (77%) too low, the 5 splittings on the surface 0.29 eV (31%) too low and the 3 recombinations 0.28 eV (22%) too high. In rev-vdW-DF2, 29 differences between them of over 0.2 eV (0.87 on average) were 58% off, and 86% had the right sign. So rev-vdW-DF2 missed our pass mark (0.2 eV and 25%, with differences under 50% off and 85% right in sign). RPBE met it. Trends between faces are barely tested. No measured case had a halogen, a precursor or a large ligand, or was on Mo or a silicide.", "A random 162 steps were searched again on PET-MAD alone, about three times as hard and from another seed. In rev-vdW-DF2 its top was over 0.1 eV lower (about 14% of a typical barrier) in 24, and that much higher in 11. Only 10 of the lower ones were converged saddles that lead to the products, and those were at most 0.5 eV lower.", "As a test of the program alone, VASP made r²SCAN+rVV10 single points on the same structures for 1099 steps of smaller fragments without spin. Its barriers differed from our DFT code's by a mean 0.004 eV (0.6% of their mean size), and by at most 0.03."], "outcome": "The top is a saddle that was converged on DFT's forces, with a negative curvature along its mode. DFT relaxations from its two sides gave the structures before and after it. Those could stop at 0.05 eV/Å, so either may be a shelf and no true minimum.", "top_above_the_reactants_eV": {"rev-vdW-DF2": 0.34, "r²SCAN+rVV10": 0.38, "optB88-vdW": 0.39, "RPBE": 0.42, "range": "0.08 eV, 21% of their mean size (0.05 eV without RPBE)"}, "top_above_the_free_molecule_eV": {"rev-vdW-DF2": -0.54, "r²SCAN+rVV10": -0.7, "optB88-vdW": -0.54, "RPBE": 0.55, "range": "1.25 eV, 215% of their mean size (0.16 eV without RPBE)", "signs": "differ, but only by RPBE's"}, "reaction_energy_eV": {"rev-vdW-DF2": -1.07, "r²SCAN+rVV10": -1.01, "optB88-vdW": -1.03, "RPBE": -0.97, "range": "0.10 eV, 10% of their mean size (0.06 eV without RPBE)", "signs": "agree"}, "rates": {"about": "By transition-state theory, at kT/h over the highest in free energy of the top and the two sides, with no tunnelling, diffusion or count of equivalent paths. Where two fragments meet, a constant is per site, and is to be multiplied by both coverages. The adsorbate's atoms vibrate harmonically on a rigid slab, with imaginary modes and those under 50 cm⁻¹ raised to that, which understates the entropy of what is loosely bound.", "°C": [200, 300, 400], "forward": {"rev-vdW-DF2_zero_point_change_to_the_top_eV": -0.02, "rev-vdW-DF2_prefactor_over_the_top_at_300_°C_per_s": "2.6e+12", "log10_rate_constant_per_s": {"rev-vdW-DF2": [8.9, 9.5, 10.0], "r²SCAN+rVV10": [8.5, 9.2, 9.7], "optB88-vdW": [8.4, 9.1, 9.6], "RPBE": [8.1, 8.8, 9.4], "range": [0.8, 0.7, 0.6], "range_without_RPBE": [0.5, 0.4, 0.4]}}, "backward": {"rev-vdW-DF2_zero_point_change_to_the_top_eV": 0.01, "rev-vdW-DF2_prefactor_over_the_top_at_300_°C_per_s": "3.1e+12", "log10_rate_constant_per_s": {"rev-vdW-DF2": [-2.8, -0.1, 1.7], "r²SCAN+rVV10": [-2.5, 0.1, 1.9], "optB88-vdW": [-2.8, -0.1, 1.7], "RPBE": [-2.5, 0.1, 1.9], "range": [0.3, 0.2, 0.2], "range_without_RPBE": [0.3, 0.2, 0.2]}}, "from_the_gas": {"about": "Of an ideal gas that is trapped at every collision, and then either leaves or takes this step, on 15 sites a nm².", "collisions_per_site_and_s_at_10_Pa": [6500.0, 5900.0, 5500.0], "log10_chance_per_collision": {"rev-vdW-DF2": [0.0, -0.2, -0.5], "r²SCAN+rVV10": [0.0, 0.0, -0.1], "optB88-vdW": [-0.1, -0.3, -0.6], "RPBE": [-10.7, -9.4, -8.6], "range": [10.7, 9.4, 8.5], "range_without_RPBE": [0.1, 0.3, 0.5]}}}, "in_rev-vdW-DF2": {"apart": {"SiCl3F*": "Cl to 1 Ni (×2)", "Cl*": "Cl to 2 Ni", "SiCl2F*": "Si to 1 Ni; Cl to 1 Ni (×2)"}, "along_the_path": {"before": {"eV_against_the_top_on_the_structures_mesh": -0.34, "parting_Si2–Cl3_Å": 2.06, "bonded": "Cl to 1 Ni (×2)"}, "top": {"eV_against_the_top_on_the_structures_mesh": 0.0, "parting_Si2–Cl3_Å": 2.12, "bonded": "Si to 1 Ni; Cl to 1 Ni (×2)"}, "after": {"eV_against_the_top_on_the_structures_mesh": -1.01, "parting_Si2–Cl3_Å": 3.21, "bonded": "Si to 1 Ni; Cl to 2 Ni; Cl to 1 Ni"}}, "at_the_top": {"bonds_to_the_slab_Å": {"Si2–Ni(s)": [2.74], "Cl3–Ni(s)": [2.28], "Cl5–Ni(s)": [2.29]}, "own_bonds_Å": {"F1–Si2": 1.61, "Si2–Cl3": 2.12, "Si2–Cl4": 2.05, "Si2–Cl5": 2.12}, "bader_charge_e": -0.18, "bader_charges_e": {"F1": -0.84, "Si2": 2.72, "Cl3": -0.67, "Cl4": -0.72, "Cl5": -0.67}, "work_function_eV": {"clean": 4.95, "with_it": 5.04}, "d_band_centre_of_the_bonded_atoms_when_clean_eV": -1.34, "largest_move_of_a_slab_atom_Å": 0.21, "wavenumbers_cm-1": "87i 37 41 55 76 116 132 180 196 277 298 335 490 553 823", "structure_Å": "F1 0.00 0.00 4.16; Si2 -0.10 -0.14 2.56; Cl3 1.94 -0.63 2.28; Cl4 -1.50 -1.62 2.37; Cl5 -0.91 1.80 2.27; Ni(s) 1.18 -0.39 0.15; Ni(s) -1.35 2.09 0.05"}}, "notes": ["SiCl3F* is taken as it lands from the gas, with no full bond from its Si to the slab. A form with one may be much lower, and may be the one in which it lands on another face.", "In RPBE the reactant lies above the free molecule at this structure, so that method's rates here mean little."], "run_times": ["a search for a fragment's poses with the learned potential PET-MAD (77 atoms): 465 s on 16 vCPUs (Intel Xeon).", "a search for a step's saddles with the learned potential PET-MAD (77 atoms): 1,159 s on 16 vCPUs (AMD EPYC).", "rev-vdW-DF2 search for a saddle and its ends in our DFT code, with the learned potential PET-MAD choosing the steps (77 atoms): 476 s on 16 vCPUs (AMD EPYC).", "rev-vdW-DF2 relaxation of a slab in our DFT code (72 atoms): 23 s on 16 vCPUs (AMD EPYC).", "rev-vdW-DF2 single point on a slab in our DFT code, with a search for lower electronic states, 3 runs (72 to 77 atoms): 17 to 294 s each on 16 vCPUs (AMD EPYC).", "r²SCAN+rVV10 single point on a slab in our DFT code, with a search for lower electronic states, 2 runs (72 to 77 atoms): 100 to 159 s each on 16 vCPUs (AMD EPYC).", "optB88-vdW single point on a slab in our DFT code, with a search for lower electronic states, 2 runs (72 to 77 atoms): 37 to 103 s each on 16 vCPUs (AMD EPYC, Intel Xeon).", "RPBE single point on a slab in our DFT code, with a search for lower electronic states, 2 runs (72 to 77 atoms): 30 to 59 s each on 16 vCPUs (AMD EPYC, Intel Xeon).", "searches for saddles and their ends with a learned potential, and not DFT (77 atoms): 6 s on one shared H100.", "rev-vdW-DF2 force constants of an adsorbate by finite differences in our DFT code (77 atoms): 698 s on 16 vCPUs (AMD EPYC)."]}